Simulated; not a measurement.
{"formula": "LiPd6Be5", "space_group": "Immm", "property": "orbital make-up of the electronic states", "method": {"name": "r²SCAN, with Löwdin's projections of the states", "program": "our DFT code", "known_error": "In our tests on 61 crystals, our DFT code and VASP agreed within 0.05 eV on a centre and 1 point on a share nine times in ten, but another choice of orbitals often changes a share by 10 to 60% of itself, and typically moves a centre by 0.1 eV, or by 0.3 for an early metal's d and 0.7 for a metal's p."}, "notes": ["Our DFT code projects the states on free atoms' orbitals, made orthogonal by Löwdin's method, and our own script averages over energy, so counts and shares are approximate.", "A shell's centre is the mean energy of the middle 80% of its filled states, over all its element's atoms, and its marks are the means around their 10% and 90% points. Its count includes its share of the bonds, so a formally empty shell has one too.", "Energies are from the Fermi level, and states are counted down to −12 eV. A shell may have gaps between its marks, so its centre is a mean and needn't be a level. Weight in a distant band can pull a mark far out, and the centre too.", "Densities of states are of both spins, and are converged to about 5%, except beside narrow peaks and in dips. Those at the Fermi level are averaged over about 0.1 eV, so beside a steep edge they take in its tail."], "caution": "Some of these results are doubtful; see the notes after them.", "structure": {"cell": {"a": 3.996, "b": 5.641, "c": 11.975}, "sites": [["Li", "2a", 0, 0, 0], ["Pd", "4h", 0, 0.2438, 0.5], ["Pd", "8l", 0, 0.2531, 0.1692], ["Be", "2d", 0.5, 0, 0.5], ["Be", "4i", 0, 0, 0.3332], ["Be", "4j", 0.5, 0, 0.1645]], "relaxed_in": "r²SCAN", "starting_structure": "a calculated one from the Alexandria database"}, "values": {"filled_shells": {"Pd 4d": {"electrons_per_atom": 9.2, "centre_eV": -4.06, "lower_mark_eV": -6.0, "upper_mark_eV": -2.4}}, "states_at_the_fermi_level_per_eV_per_atom": 0.23, "mean_states_per_eV_per_atom_in_ranges_from_the_fermi_level": {"−1.5 to 0 eV": 0.17, "−0.3 to 0 eV": 0.16, "0 to 0.3 eV": 0.36, "0 to 1.5 eV": 0.31}, "shares_at_the_fermi_level_percent": {"Pd 4d": 40, "the rest": 60}, "states_at_the_fermi_level_per_eV_per_atom_of_its_element": {"Pd 4d": 0.19}}, "ground_state": {"method": "r²SCAN", "program": "our DFT code", "energy_above_hull_meV_per_atom": 0, "magnetic_order": "none"}, "notes_on_the_results": {"notes": ["Within 1.5 eV of the Fermi level the density of states, per eV and atom and averaged over about 0.1 eV, is highest (0.41) at +0.20 eV. Within 1.5 eV of the Fermi level it is lowest (0.12) at −0.80 eV.", "The rest of the states lies in shells that aren't named, such as most elements' outer s, or in no orbital, as between the atoms. At the Fermi level it is so large that the named shells are a poor description. Most metals' empty p shells aren't projected on, so their neighbours' counts and shares take in part of that weight."]}, "run_times": {"this_property": ["Our DFT code, r²SCAN single point with density of states (12 atoms, 9×9×9 k-mesh, 17×17×17 k-mesh for the density of states): 2.4 min on 16 vCPUs (Intel Xeon)."]}}